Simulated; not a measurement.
{"property": "formation energy and charge levels of a defect in a 2D semiconductor or insulator", "host": "monolayer GaTe (GaSe type)", "formula": "GaTe", "defect": "an adatom of Al", "symbol": "Al_ad", "series": ["Adatoms on monolayer GaTe, with what is put in changing", "Monolayers with Al as an adatom, with the host changing"], "method": "Plane-wave PAW DFT in our DFT code, on a free-standing monolayer that repeats only in its plane, with no symmetry and no vibrations. r²SCAN+rVV10 made 88 rough relaxations in a cell of 36 sites at one k-point, from different sites, remade bonds, random moves and net spins, and from the lowest neutral shapes among 120 relaxations in the learned potential PET-MAD and in another. r²SCAN+rVV10 relaxed the lowest few at each charge in the main cell of 144 sites at Γ, and HSE06, which has no dispersion here, relaxed the lowest few of those, and each charge's shape at the next. r²SCAN+rVV10 also tried HSE06's lowest. rev-vdW-DF2 relaxed only r²SCAN+rVV10's lowest, or failing that HSE06's. Each of these three functionals has its own lattice, which is held. Forces were brought under 0.025 eV/Å. The charges from −2 to +2 were tried. The screened hybrid is a single point on HSE06's structure. It is r²SCAN with a share of exact exchange that follows the sheet's calculated screening, from 11% at short range to 100% at long range. Spin–orbit coupling is only in the values that name it, which are single points with any moment along the normal. Each listed charge's lowest state in the main cell was tested by our DFT code's search for lower electronic states. A charged cell is corrected to a lone defect by our own form of the dielectric-slab correction (after Komsa and others, Phys. Rev. X 4, 031044), with r²SCAN+rVV10's static polarisabilities and the far atoms' potentials. The large cell has 256 sites.", "lab_check_and_known_error": "This kind missed its lab check for levels, sites and ionisation energies, and passed it for the type of doping. The levels were measured by tunnelling in Mo and W dichalcogenides on substrates, while these sheets are free, and are themselves uncertain by 0.1 to 0.35 eV. With spin–orbit shifts added, HSE06's one-electron levels missed 21 measured depths by 0.30 eV on average (14% of the gap, against a mark of 10%), mostly by being shallower, and ordered 87% of clearly different pairs rightly. Its charge transition levels missed 12 by 0.29 eV (15%), the screened hybrid's by 0.27 (14%), and both ordered only 55% rightly. HSE06 had the measured type of doping in 24 of 26 cases, and the site, shape or spin in 10 of 14, some of them measured on thicker crystals, and two hosts' ionisation energies missed by 3% on average. Before doubtful measurements were set aside those were 25 of 29, 10 of 15 and, for three hosts, 6%. No formation energy was checked against a measurement. In r²SCAN+rVV10, and mostly in Mo and W dichalcogenides, a cell about twice as large moved formation energies and levels by 0.02 eV on average (under 1% of the mean energy or gap), though a shallow carrier's can move by 0.2. In that functional VASP repeated 49 formation energies to 0.02 eV on average (0.7% of their mean size), and 99 levels to under 0.01 eV (0.3% of the gap). In 59 cases from across this kind, a search with three times the starts found an HSE06 state that was over 0.1 eV lower (4% of a typical gap) at 10 of 195 charges, by up to 0.85 eV, though at none in a Mo or W dichalcogenide.", "definitions": "A defect counts as named while its guests stay near their sites and no other atom leaves its own by most of a bond. Other defects of the same atoms, such as swaps, weren't searched in full. Charge transition levels are thermodynamic, between the lowest shapes and spins found at each charge, and include the weakly screened energy of charging a sheet in vacuum. Of the band gaps, only the screened hybrid's and G₀W₀'s have that energy too, so a level just beyond another method's edge (a negative depth) can be inside a free sheet's gap. The screened hybrid's depths can be a few tenths of an eV too large, as its gap is mostly wider than G₀W₀'s and lacks spin–orbit coupling. A substrate or a dielectric would narrow the gap, and make donors and acceptors shallower. A carrier spreads over the cell if its mean weight on the outer half of the atoms is over 60% of that on all. A charge that is only such a carrier isn't counted, and a method that doesn't hold a charge has no value for its levels. A defect that is positive at mid-gap acts as a donor, and one that is negative as an acceptor, while a neutral one may still be a deep trap. There two charges are given where a level lies within 0.1 eV, and a neutral defect's spread carrier counts as given up. The screening length is 2π times the in-plane polarisability. One-electron levels are Kohn–Sham eigenvalues above that method's valence band, aligned by the far atoms with no charge correction. They're among the ten bands on either side of the last filled one, less those that spread over the cell. Without spin or spin–orbit coupling each holds two electrons. HSE06's solid reservoirs have r²SCAN+rVV10's cells, which are scaled to its own minimum unless they hold layers, chains or molecules. In a limit that is rich in one of the host's elements, the monolayer sets the other's, and no further compound is considered. A method in which the monolayer is unstable against its elements has no such limits. Heights count from the bent sheet, and nearest atoms are in Å from the defect's middle, with z along the normal. Moments are Hirshfeld's. A small v is a vacancy.", "notes": ["In HSE06 and r²SCAN+rVV10 neutral Al_ad is metastable, since the same atoms are lower as another defect, which is described at the end. No barrier between them was calculated, and no other neutral value is of that form.", "At the charge +2, r²SCAN+rVV10 didn't hold a further hole at the defect.", "At the charge -2, r²SCAN+rVV10 didn't hold a further electron at the defect."], "host_values": {"lattice_constants_Å": {"HSE06": [4.091], "r²SCAN+rVV10": [4.064], "rev-vdW-DF2": [4.107]}, "bonds_in_HSE06_Å": {"Ga–Ga": [2.45], "Ga–Te": [2.67]}, "band_gap_eV": {"HSE06": 2.17, "screened hybrid": 2.83, "r²SCAN+rVV10": 1.85, "rev-vdW-DF2": 1.45, "r²SCAN+rVV10 with spin–orbit coupling": 1.71, "G₀W₀ from r²SCAN, on HSE06's structure": 2.87}, "valence_band_from_the_vacuum_eV": {"HSE06": -5.73, "screened hybrid": -6.09, "r²SCAN+rVV10": -5.54, "rev-vdW-DF2": -5.5, "r²SCAN+rVV10 with spin–orbit coupling": -5.41}, "static_screening_length_in_r²SCAN+rVV10_Å": 44.5, "carriers_trapped_by_the_perfect_sheet": {"about": "In the same cells and methods, the sheet with no defect was searched for a pair of holes or of electrons that traps itself, from joined atoms and broken bonds, and in HSE06 for a single carrier, from a few distortions. A positive depth means that they are lower trapped than in the band, and a negative one that the state is metastable. No barrier to trapping was calculated, and none of this was checked against a measurement.", "states": [{"carriers": "a hole", "structure_in_HSE06": "No bond is made or broken. The largest moment is 0.07 μB, on Te.", "transition": "(+1/0)", "above_the_valence_band_eV": {"HSE06": -0.29, "screened hybrid": 0.07}}]}, "formation_energy_eV_per_formula_unit": {"HSE06": -0.93, "r²SCAN+rVV10": -0.72, "rev-vdW-DF2": -0.58}}, "formation_energy_when_neutral_eV": {"caution": "Some of these results are doubtful; see the notes after them.", "from fcc Al": {"HSE06": 2.54, "r²SCAN+rVV10": 2.65, "rev-vdW-DF2": 2.02, "r²SCAN+rVV10 in the large cell": 2.69}, "notes_on_the_results": {"caution": ["At the charge 0 the same atoms were 0.8 eV lower as another defect, in HSE06, which isn't counted."]}}, "energy_released_as_the_free_neutral_atom_joins_the_sheet_eV": {"HSE06": 0.89, "r²SCAN+rVV10": 1.09, "rev-vdW-DF2": 1.33, "r²SCAN+rVV10 in the large cell": 1.05}, "charge_with_the_Fermi_level_at_mid_gap": {"HSE06": "+1", "screened hybrid": "+1", "r²SCAN+rVV10": "+1", "rev-vdW-DF2": "+1"}, "charges_stable_within_the_gap": {"HSE06": [1, 0], "screened hybrid": [1, 0, -1]}, "charge_transition_levels": [{"transition": "(+1/0)", "caution": "Some of these results are doubtful; see the notes after them.", "from_the_vacuum_eV": {"HSE06": -4.1, "screened hybrid": -4.14, "r²SCAN+rVV10": -4.21, "rev-vdW-DF2": -4.46, "r²SCAN+rVV10 with spin–orbit coupling": -4.21, "r²SCAN+rVV10 in the large cell": -4.17}, "above_the_valence_band_eV": {"HSE06": 1.63, "screened hybrid": 1.95, "r²SCAN+rVV10": 1.33, "rev-vdW-DF2": 1.04, "r²SCAN+rVV10 with spin–orbit coupling": 1.2, "r²SCAN+rVV10 in the large cell": 1.37}, "below_the_conduction_band_eV": {"HSE06": 0.54, "screened hybrid": 0.88, "r²SCAN+rVV10": 0.52, "rev-vdW-DF2": 0.42, "r²SCAN+rVV10 with spin–orbit coupling": 0.51, "r²SCAN+rVV10 in the large cell": 0.48}, "notes_on_the_results": {"caution": ["At the charge 0 the same atoms were 0.8 eV lower as another defect, in HSE06, which isn't counted."]}}, {"transition": "(0/-1)", "caution": "Some of these results are doubtful; see the notes after them.", "from_the_vacuum_eV": {"HSE06": -3.45, "screened hybrid": -3.41, "r²SCAN+rVV10": -3.54, "r²SCAN+rVV10 with spin–orbit coupling": -3.54, "r²SCAN+rVV10 in the large cell": -3.52}, "above_the_valence_band_eV": {"HSE06": 2.28, "screened hybrid": 2.68, "r²SCAN+rVV10": 2.0, "r²SCAN+rVV10 with spin–orbit coupling": 1.87, "r²SCAN+rVV10 in the large cell": 2.02}, "below_the_conduction_band_eV": {"HSE06": -0.11, "screened hybrid": 0.16, "r²SCAN+rVV10": -0.15, "r²SCAN+rVV10 with spin–orbit coupling": -0.16, "r²SCAN+rVV10 in the large cell": -0.17}, "notes_on_the_results": {"caution": ["The defect overlaps its images, so this value depends on the cell's size. In r²SCAN+rVV10 it moves by +0.21 eV from Γ to the zone's boundary. At the charge 0 the same atoms were 0.8 eV lower as another defect, in HSE06, which isn't counted."]}}], "agreement_of_the_methods": "HSE06, r²SCAN+rVV10 and rev-vdW-DF2 agree on the sign of the formation energy from the elements, and span 0.63 eV, or 24% of the largest. HSE06, screened hybrid, r²SCAN+rVV10 and rev-vdW-DF2 agree on its charge at mid-gap. From the vacuum, the 4 functionals' (+1/0) levels span 0.36 eV, or 17% of HSE06's gap. From the vacuum, the 3 functionals' (0/-1) levels span 0.13 eV, or 6% of HSE06's gap.", "states": [{"charge": 1, "method": "HSE06", "net_spin_μB": 0, "structure": "One Al lies 1.98 Å beyond the sheet's outer plane of atoms, in line with a site of Ga along the normal, with 3 Te at 3.10 Å.", "Bader_charges_e": ["Al +0.68"], "one_electron_levels_in_the_gap_eV": {"HSE06": [], "r²SCAN+rVV10 with spin–orbit coupling": []}, "charge_correction_eV": 0.7, "nearest_atoms": ["Al 0.00 0.00 4.40", "Te 2.02 -1.17 2.37", "Te -0.01 2.35 2.37", "Te -2.04 -1.17 2.37", "Ga -0.01 0.00 1.04"], "next_states_found": [{"higher_by_eV": {"HSE06": 0.07}, "net_spin_μB": 0, "structure": "One Al lies 1.93 Å beyond the sheet's outer plane of atoms, in a hollow, with 3 Te at 3.08 Å."}]}, {"charge": 0, "method": "HSE06", "net_spin_μB": 1, "structure": "One Al lies 2.02 Å beyond the sheet's outer plane of atoms, in a hollow, with 3 Te at 3.08 (×2) and 3.10 Å.", "largest_moments_μB": ["Al 0.25"], "Bader_charges_e": ["Al +0.54"], "one_electron_levels_in_the_gap_eV": {"HSE06": ["0.01: up, filled, 58% on Te, 33% on Ga, 10% on Al", "1.79: up, filled, 41% on Te, 36% on Ga, 23% on Al", "0.08: down, filled, 56% on Te, 31% on Ga, 13% on Al"], "r²SCAN+rVV10 with spin–orbit coupling": ["0.04: filled", "1.42: filled"]}, "nearest_atoms": ["Al 0.00 0.00 4.49", "Te -0.02 -2.30 2.45", "Te 1.99 1.19 2.46", "Te -2.03 1.18 2.47", "Ga 2.06 -1.17 1.19", "Ga -2.10 -1.17 1.19", "Ga -0.02 2.42 1.20"], "next_states_found": [{"higher_by_eV": {"HSE06": 0.04}, "net_spin_μB": 1, "structure": "One Al lies 2.02 Å beyond the sheet's outer plane of atoms, bridging two atoms, with 2 Te at 2.99 Å."}]}, {"charge": -1, "method": "HSE06", "net_spin_μB": 0, "structure": "One Al lies 2.09 Å beyond the sheet's outer plane of atoms, in a hollow, with 3 Te at 3.07 Å.", "Bader_charges_e": ["Al +0.49"], "one_electron_levels_in_the_gap_eV": {"HSE06": ["0.07: filled, 55% on Te, 31% on Ga, 14% on Al", "1.87: filled, 47% on Te, 38% on Ga, 15% on Al"], "r²SCAN+rVV10 with spin–orbit coupling": ["0.03 (×2): filled", "1.49 (×2): filled"]}, "charge_correction_eV": 0.62, "nearest_atoms": ["Al 0.00 0.00 4.56", "Te -0.01 -2.28 2.51", "Te 1.97 1.15 2.51", "Te -1.98 1.14 2.51", "Ga 2.06 -1.19 1.20", "Ga -0.01 2.39 1.21", "Ga -2.07 -1.19 1.20"], "next_states_found": [{"higher_by_eV": {"HSE06": 0.04}, "net_spin_μB": 0, "structure": "One Al lies 2.01 Å beyond the sheet's outer plane of atoms, bridging two atoms, with 2 Te at 2.94 Å."}, {"higher_by_eV": {"HSE06": 0.08}, "net_spin_μB": 2, "structure": "One Al lies 1.97 Å beyond the sheet's outer plane of atoms, in line with a site of Ga along the normal, with 3 Te at 3.05 Å."}]}], "lowest_neutral_shapes_of_the_search": [{"method": "r²SCAN+rVV10, roughly, in the small cell", "above_the_lowest_eV": 0.0, "net_spin_μB": 1, "structure": "One Al lies 1.99 Å beyond the sheet's outer plane of atoms, bridging two atoms, with 2 Te at 2.97 and 2.99 Å."}, {"method": "r²SCAN+rVV10, roughly, in the small cell", "above_the_lowest_eV": 0.1, "net_spin_μB": 1, "structure": "One Al lies 2.02 Å beyond the sheet's outer plane of atoms, in a hollow, with 3 Te at 3.04 and 3.12 (×2) Å."}], "the_same_neutral_atoms_as_another_defect": {"lower_by_eV": {"HSE06": 0.76, "r²SCAN+rVV10": 0.83}, "method": "HSE06", "net_spin_μB": 1, "structure": "One Ga lies 0.56 Å from the sheet's middle plane, in a hollow, with 1 Al at 2.65 Å, 2 Te at 2.75 and 2.96 Å and 2 Ga at 2.82 and 2.91 Å. One Ga lies 0.69 Å from the sheet's middle plane, with 1 Al at 2.59 Å, 2 Te at 2.69 and 2.82 Å and 1 Ga at 2.82 Å. One Al lies 0.28 Å outwards and 0.09 Å sideways from a site of Ga, with 2 Ga at 2.59 and 2.65 Å and 3 Te at 2.64 and 2.67 (×2) Å. A site of Ga is empty, and around it Te–Te is 4.12 (×2) and 4.24 Å, against 4.09 Å in the perfect sheet. Those two sites are 2.46 Å apart, one above the other."}, "run_times": ["r²SCAN+rVV10 single point in our DFT code (36 atoms): 15 s on 4 vCPUs (AMD EPYC).", "r²SCAN+rVV10 rough relaxations of the search, up to eight in turn, in our DFT code, 14 runs (37 atoms): 31 to 4,899 s each on 4 vCPUs (AMD EPYC 9755).", "relaxations with a learned potential, and not DFT (37 atoms): 7 s on one shared H100.", "relaxations with the learned potential PET-MAD, and not DFT (37 atoms): 73 s on 16 vCPUs (AMD EPYC).", "r²SCAN+rVV10 single point in our DFT code, 5 runs (144 to 145 atoms): 76 to 348 s each on 16 vCPUs (AMD EPYC, AMD EPYC 9755, Intel Xeon 6975P-C).", "r²SCAN+rVV10 relaxation in our DFT code, 9 runs (145 atoms): 211 to 4,419 s each on 16 vCPUs (AMD EPYC 9755, Intel Xeon 6975P-C).", "r²SCAN+rVV10 relaxation in our DFT code, in which at least one calculation stopped for want of memory, 3 runs (145 atoms): 414 to 703 s each on 16 vCPUs (AMD EPYC 9755).", "r²SCAN+rVV10 relaxation in our DFT code, 6 runs (145 to 257 atoms): 18 to 33 s each on one H100.", "HSE06 single point in our DFT code (144 atoms): 19 s on one H200.", "HSE06 relaxation in our DFT code, 11 runs (145 atoms): 15 to 30 s each on one H100.", "r²SCAN+rVV10 search for a lower electronic state in our DFT code, 5 runs (145 atoms): 867 to 1,259 s each on 16 vCPUs (AMD EPYC 9755).", "HSE06 search for a lower electronic state in our DFT code, 7 runs (145 atoms): 48 to 74 s each on one H100.", "r²SCAN+rVV10 search for a lower electronic state in our DFT code, in which at least one calculation stopped for want of memory, 2 runs (145 atoms): 275 to 496 s each on 16 vCPUs (AMD EPYC 9755, Intel Xeon 6975P-C).", "r²SCAN+rVV10 search for a lower electronic state in our DFT code, 2 runs (145 atoms): 19 to 28 s each on one H100.", "screened hybrid single point in our DFT code (144 atoms): 62 s on one H200.", "screened hybrid single point with a search for a lower electronic state in our DFT code, 3 runs (145 atoms): 71 to 200 s each on one H100.", "rev-vdW-DF2 single point in our DFT code (144 atoms): 58 s on 16 vCPUs (AMD EPYC).", "rev-vdW-DF2 relaxation with a search for a lower electronic state in our DFT code, 3 runs (145 atoms): 200 to 658 s each on 16 vCPUs (AMD EPYC 9755).", "r²SCAN+rVV10 spin–orbit single point in our DFT code (144 atoms): 23 s on one H200.", "r²SCAN+rVV10 spin–orbit single point with a search for a lower electronic state in our DFT code, 3 runs (145 atoms): 18 to 61 s each on one H100.", "r²SCAN+rVV10 single point in our DFT code (256 atoms): 18 s on one H200."]}